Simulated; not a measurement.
{"formula": "NiS", "space_group": "P6_3/mmc", "property": "the elastic constants, and the bulk, shear and Young's moduli", "method": {"name": "small strains, starting from the crystal as relaxed in optB88-vdW", "program": "VASP 6.6.1", "run_in": "optB88-vdW", "as_run": ["VASP strained the relaxed crystal, in optB88-vdW."], "in_general": "The cell is strained slightly along each independent direction, its atoms are relaxed, and the elastic constants are read from the stresses, in the ground state's own method and magnetic order. The moduli are Hill's means for a dense polycrystal at 0 K. They say how a perfect crystal gives at first, and nothing of when it yields or breaks. Our DFT code, VASP or ABINIT gives the forces and stresses, and our own scripts fit the constants to them. Outside our DFT code they also relax the atoms, and they correct VASP's stress for its cutoff."}, "notes": ["VASP strained the relaxed crystal, in optB88-vdW."], "caution": "Some of these results are doubtful; see the notes after them.", "structure": {"cell": {"a": 3.457, "c": 5.227}, "sites": [["Ni", "2a", 0, 0, 0], ["S", "2c", "1/3", "2/3", 0.25]], "relaxed_in": "optB88-vdW", "starting_structure": "a measured one from the Crystallography Open Database"}, "values": {"bulk_modulus_in_GPa": 136, "shear_modulus_in_GPa": 15, "Young's_modulus_in_GPa": 45}, "notes_on_the_results": {"notes": ["Elastic constants in GPa (atoms relaxed under strains of about 2%, x along a and y in the plane of a and b): C₁₁ = 171, C₁₂ = 138, C₁₃ = 98.7, C₃₃ = 206, C₄₄ = 6.3.", "A polycrystal, by Hill's mean: bulk modulus 136 GPa, shear modulus 15.5 GPa, Young's modulus 44.7 GPa, Poisson's ratio 0.44. The crystal is so anisotropic that the mean is only a rough guide, since Reuss's and Voigt's bounds put the shear modulus between 11.0 and 20.0 GPa."]}, "run_times": {"this_calculation": ["The learned potential PET-OMat, finite-difference Hessian to precondition DFT's relaxation, 4 runs (4 atoms): 1 to 11 s each on 4 vCPUs (AMD EPYC), summing to 24 s.", "VASP, optB88-vdW relaxation in a fixed cell for the elastic constants, 4 runs (4 atoms, 6,174 k-points): from 89 s (1 step) to 10 min (2 steps) on 16 vCPUs, summing to 23 min.", "Together these used 6.0 vCPU-hours."]}}